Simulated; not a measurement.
{"material": "amorphous Ge₂Sc₂O₇ on 4H-SiC", "family": "amorphous insulators on GaN and silicon carbide", "design": {"channel": "4H-SiC", "host": "Ge", "guest": "Sc", "share": 0.5, "nitrogen": 0}, "what": "one periodic stack of amorphous Ge₂Sc₂O₇ and 4H-SiC(0001), with two interfaces", "formula": "Sc18C120Ge18H24O75Si120", "method": "Quenched from the melt with the learned potential PET-MAD, and partly relaxed in r²SCAN with the channel's inner planes held. The barriers use this stack's line-up, HSE06 edges for the channel, and dielectric-dependent PBE0 edges for the vibrating glass. The channel is two mirrored halves, whose backs are capped with hydrogen and face each other across a gap.", "check_against_measurements": {"summary": "Barriers for holes were compared with 18 photoemission values from three groups, mostly of simple oxides on GaN. A change of insulator within one group's values was 0.63 eV off, against 1.03 eV for predicting no change, but among the metal oxides alone it was hardly better than predicting no change. Barriers for electrons failed the same check (1.6 eV off, no better than no change), and oxynitrides, the interface's own dipole and the other properties are unchecked.", "properties": {"barrier for holes": {"bar": "missed, with an error in a change of 0.63 eV, where 0.5 was allowed and predicting no change gives 1.03", "least_change_taken_as_resolved": "0.65 eV"}}, "failed": {"barrier for electrons": "an error in a change of 1.63 eV, against a bar of 0.50 and 1.60 for predicting no change"}}, "known_limit": "Against 12 measured cases on GaN and SiC, ten of this method's conduction edges were within about 0.8 eV, as often high as low. MgO's was about 3 eV too low, and that of an oxide of Al and Ti 1.5 eV too high. So a change in the barrier for electrons between insulators was no better than predicting none.", "caveats": ["By our own rule, a cell is partly crystallised if its cations' strongest Bragg peak is over half a perfect crystal's. Glassy ones have 0.15 to 0.4 of it, and some lie between.", "The hybrid's gaps of these glasses can miss those of real films by about 2 eV either way. Silica's is 9.9 eV against a measured 8.9 (Afanas'ev and Stesmans, 2000), and MgO's barriers on GaN are 2.3 eV for holes and 0.1 for electrons, against a measured 1.2 and 2.8 (Supardan and colleagues, 2019)."], "quench_ps": 13.8, "partly_crystallised": false, "strongest_bragg_peak_of_the_cations": 0.258, "barriers_ev": {"electrons": 0.007, "holes": 2.848}, "r2scan_gap_at_one_k_point_ev": 2.346, "largest_force_left_ev_angstrom": 0.096, "structure_from_learned_potential": {"lattice_angstrom": [[9.228, 5.328, 0.0], [-9.228, 5.328, 0.0], [0.0, 0.0, 44.525]], "sites_fractional": [["Si", 0.9979, 0.5013, 0.6138], ["Si", 0.1697, 0.8335, 0.6159], ["Si", 0.0008, 0.9992, 0.6158], ["Si", 0.1649, 0.3344, 0.6163], ["Si", 0.3283, 0.6642, 0.6159], ["Si", 0.3354, 0.168, 0.6161], ["Si", 0.4997, 0.5017, 0.6167], ["Si", 0.6712, 0.8355, 0.6158], ["Si", 0.4969, 0.9976, 0.6149], ["Si", 0.6672, 0.333, 0.6153], ["Si", 0.833, 0.6655, 0.6146], ["Si", 0.8353, 0.1646, 0.6166], ["C", 0.1657, 0.6664, 0.6006], ["C", 0.3332, 0.0014, 0.601], ["C", 0.1687, 0.1688, 0.6022], ["C", 0.3329, 0.5002, 0.6022], ["C", 0.499, 0.8311, 0.6025], ["C", 0.5015, 0.3354, 0.6021], ["C", 0.6665, 0.666, 0.6015], ["C", 0.8348, 0.0002, 0.6008], ["C", 0.6662, 0.1654, 0.6025], ["C", 0.831, 0.4988, 0.6007], ["C", 0.0012, 0.8315, 0.6021], ["C", 0.9996, 0.3342, 0.6016], ["Si", 0.1666, 0.6667, 0.5587], ["Si", 0.333, 0.0003, 0.5589], ["Si", 0.167, 0.1672, 0.5595], ["Si", 0.3332, 0.5, 0.5594], ["Si", 0.4997, 0.8327, 0.5594], ["Si", 0.5002, 0.3339, 0.5593], ["Si", 0.6665, 0.6665, 0.5591], ["Si", 0.8336, 0.0001, 0.559], ["Si", 0.6665, 0.1663, 0.5593], ["Si", 0.8326, 0.4997, 0.5585], ["Si", 0.0002, 0.8331, 0.5593], ["Si", 0.0001, 0.3331, 0.5591], ["C", 0.1667, 0.5, 0.5449], ["C", 0.3333, 0.8333, 0.5449], ["C", 0.1667, 1.0, 0.5449], ["C", 0.3333, 0.3333, 0.5449], ["C", 0.5, 0.6667, 0.5449], ["C", 0.5, 0.1667, 0.5449], ["C", 0.6667, 0.5, 0.5449], ["C", 0.8333, 0.8333, 0.5449], ["C", 0.6667, 1.0, 0.5449], ["C", 0.8333, 0.3333, 0.5449], ["C", 0.0, 0.6667, 0.5449], ["C", 0.0, 0.1667, 0.5449], ["Si", 0.1667, 0.5, 0.5024], ["Si", 0.3333, 0.8333, 0.5024], ["Si", 0.1667, 1.0, 0.5024], ["Si", 0.3333, 0.3333, 0.5024], ["Si", 0.5, 0.6667, 0.5024], ["Si", 0.5, 0.1667, 0.5024], ["Si", 0.6667, 0.5, 0.5024], ["Si", 0.8333, 0.8333, 0.5024], ["Si", 0.6667, 1.0, 0.5024], ["Si", 0.8333, 0.3333, 0.5024], ["Si", 0.0, 0.6667, 0.5024], ["Si", 0.0, 0.1667, 0.5024], ["C", 0.1667, 0.6667, 0.4882], ["C", 0.3333, 0.0, 0.4882], ["C", 0.1667, 0.1667, 0.4882], ["C", 0.3333, 0.5, 0.4882], ["C", 0.5, 0.8333, 0.4882], ["C", 0.5, 0.3333, 0.4882], ["C", 0.6667, 0.6667, 0.4882], ["C", 0.8333, 0.0, 0.4882], ["C", 0.6667, 0.1667, 0.4882], ["C", 0.8333, 0.5, 0.4882], ["C", 0.0, 0.8333, 0.4882], ["C", 0.0, 0.3333, 0.4882], ["Si", 0.1667, 0.6667, 0.4458], ["Si", 0.3333, 0.0, 0.4458], ["Si", 0.1667, 0.1667, 0.4458], ["Si", 0.3333, 0.5, 0.4458], ["Si", 0.5, 0.8333, 0.4458], ["Si", 0.5, 0.3333, 0.4458], ["Si", 0.6667, 0.6667, 0.4458], ["Si", 0.8333, 0.0, 0.4458], ["Si", 0.6667, 0.1667, 0.4458], ["Si", 0.8333, 0.5, 0.4458], ["Si", 0.0, 0.8333, 0.4458], ["Si", 0.0, 0.3333, 0.4458], ["C", 1.0, 0.5, 0.4318], ["C", 0.1667, 0.8333, 0.4318], ["C", 0.0, 0.0, 0.4318], ["C", 0.1667, 0.3333, 0.4318], ["C", 0.3333, 0.6667, 0.4318], ["C", 0.3333, 0.1667, 0.4318], ["C", 0.5, 0.5, 0.4318], ["C", 0.6667, 0.8333, 0.4318], ["C", 0.5, 1.0, 0.4318], ["C", 0.6667, 0.3333, 0.4318], ["C", 0.8333, 0.6667, 0.4318], ["C", 0.8333, 0.1667, 0.4318], ["Si", 1.0, 0.5, 0.3893], ["Si", 0.1667, 0.8333, 0.3893], ["Si", 0.0, 0.0, 0.3893], ["Si", 0.1667, 0.3333, 0.3893], ["Si", 0.3333, 0.6667, 0.3893], ["Si", 0.3333, 0.1667, 0.3893], ["Si", 0.5, 0.5, 0.3893], ["Si", 0.6667, 0.8333, 0.3893], ["Si", 0.5, 1.0, 0.3893], ["Si", 0.6667, 0.3333, 0.3893], ["Si", 0.8333, 0.6667, 0.3893], ["Si", 0.8333, 0.1667, 0.3893], ["C", 0.1667, 0.6667, 0.3751], ["C", 0.3333, 0.0, 0.3751], ["C", 0.1667, 0.1667, 0.3751], ["C", 0.3333, 0.5, 0.3751], ["C", 0.5, 0.8333, 0.3751], ["C", 0.5, 0.3333, 0.3751], ["C", 0.6667, 0.6667, 0.3751], ["C", 0.8333, 0.0, 0.3751], ["C", 0.6667, 0.1667, 0.3751], ["C", 0.8333, 0.5, 0.3751], ["C", 0.0, 0.8333, 0.3751], ["C", 0.0, 0.3333, 0.3751], ["H", 0.1667, 0.6667, 0.3511], ["H", 0.3333, 0.0, 0.3511], ["H", 0.1667, 0.1667, 0.3511], ["H", 0.3333, 0.5, 0.3511], ["H", 0.5, 0.8333, 0.3511], ["H", 0.5, 0.3333, 0.3511], ["H", 0.6667, 0.6667, 0.3511], ["H", 0.8333, 0.0, 0.3511], ["H", 0.6667, 0.1667, 0.3511], ["H", 0.8333, 0.5, 0.3511], ["H", 0.0, 0.8333, 0.3511], ["H", 0.0, 0.3333, 0.3511], ["Si", 0.0007, 0.4997, 0.001], ["Si", 0.1688, 0.8349, 0.0009], ["Si", 0.0017, 0.0038, 0.9986], ["Si", 0.1726, 0.3436, 0.9987], ["Si", 0.3404, 0.6705, 0.9989], ["Si", 0.3333, 0.1689, 0.0], ["Si", 0.5093, 0.506, 0.9981], ["Si", 0.6696, 0.8355, 0.9982], ["Si", 0.5005, 0.0052, 0.9998], ["Si", 0.665, 0.3324, 0.0009], ["Si", 0.8354, 0.6681, 0.0006], ["Si", 0.8342, 0.1721, 0.9989], ["C", 0.1701, 0.6674, 0.0135], ["C", 0.3339, 0.0025, 0.0146], ["C", 0.1681, 0.1721, 0.0127], ["C", 0.341, 0.5054, 0.0133], ["C", 0.503, 0.8385, 0.0131], ["C", 0.5007, 0.3361, 0.0138], ["C", 0.6705, 0.6705, 0.0142], ["C", 0.8347, 0.0044, 0.0124], ["C", 0.6673, 0.1683, 0.0143], ["C", 0.8327, 0.4996, 0.0142], ["C", 0.0021, 0.8361, 0.0141], ["C", 0.0022, 0.3345, 0.0142], ["Si", 0.1676, 0.6667, 0.0563], ["Si", 0.3334, 0.0004, 0.0567], ["Si", 0.1667, 0.1677, 0.0558], ["Si", 0.3351, 0.5011, 0.0559], ["Si", 0.5006, 0.8342, 0.0559], ["Si", 0.5, 0.3342, 0.0564], ["Si", 0.667, 0.6674, 0.0563], ["Si", 0.8334, 0.0007, 0.0556], ["Si", 0.6667, 0.1666, 0.0566], ["Si", 0.8329, 0.4997, 0.0567], ["Si", 0.0002, 0.834, 0.0564], ["Si", 0.0004, 0.333, 0.0564], ["C", 0.1667, 0.5, 0.0706], ["C", 0.3333, 0.8333, 0.0706], ["C", 0.1667, 1.0, 0.0706], ["C", 0.3333, 0.3333, 0.0706], ["C", 0.5, 0.6667, 0.0706], ["C", 0.5, 0.1667, 0.0706], ["C", 0.6667, 0.5, 0.0706], ["C", 0.8333, 0.8333, 0.0706], ["C", 0.6667, 1.0, 0.0706], ["C", 0.8333, 0.3333, 0.0706], ["C", 0.0, 0.6667, 0.0706], ["C", 0.0, 0.1667, 0.0706], ["Si", 0.1667, 0.5, 0.1131], ["Si", 0.3333, 0.8333, 0.1131], ["Si", 0.1667, 1.0, 0.1131], ["Si", 0.3333, 0.3333, 0.1131], ["Si", 0.5, 0.6667, 0.1131], ["Si", 0.5, 0.1667, 0.1131], ["Si", 0.6667, 0.5, 0.1131], ["Si", 0.8333, 0.8333, 0.1131], ["Si", 0.6667, 1.0, 0.1131], ["Si", 0.8333, 0.3333, 0.1131], ["Si", 0.0, 0.6667, 0.1131], ["Si", 0.0, 0.1667, 0.1131], ["C", 0.1667, 0.6667, 0.1273], ["C", 0.3333, 0.0, 0.1273], ["C", 0.1667, 0.1667, 0.1273], ["C", 0.3333, 0.5, 0.1273], ["C", 0.5, 0.8333, 0.1273], ["C", 0.5, 0.3333, 0.1273], ["C", 0.6667, 0.6667, 0.1273], ["C", 0.8333, 0.0, 0.1273], ["C", 0.6667, 0.1667, 0.1273], ["C", 0.8333, 0.5, 0.1273], ["C", 0.0, 0.8333, 0.1273], ["C", 0.0, 0.3333, 0.1273], ["Si", 0.1667, 0.6667, 0.1697], ["Si", 0.3333, 0.0, 0.1697], ["Si", 0.1667, 0.1667, 0.1697], ["Si", 0.3333, 0.5, 0.1697], ["Si", 0.5, 0.8333, 0.1697], ["Si", 0.5, 0.3333, 0.1697], ["Si", 0.6667, 0.6667, 0.1697], ["Si", 0.8333, 0.0, 0.1697], ["Si", 0.6667, 0.1667, 0.1697], ["Si", 0.8333, 0.5, 0.1697], ["Si", 0.0, 0.8333, 0.1697], ["Si", 0.0, 0.3333, 0.1697], ["C", 1.0, 0.5, 0.1837], ["C", 0.1667, 0.8333, 0.1837], ["C", 0.0, 0.0, 0.1837], ["C", 0.1667, 0.3333, 0.1837], ["C", 0.3333, 0.6667, 0.1837], ["C", 0.3333, 0.1667, 0.1837], ["C", 0.5, 0.5, 0.1837], ["C", 0.6667, 0.8333, 0.1837], ["C", 0.5, 1.0, 0.1837], ["C", 0.6667, 0.3333, 0.1837], ["C", 0.8333, 0.6667, 0.1837], ["C", 0.8333, 0.1667, 0.1837], ["Si", 1.0, 0.5, 0.2262], ["Si", 0.1667, 0.8333, 0.2262], ["Si", 0.0, 0.0, 0.2262], ["Si", 0.1667, 0.3333, 0.2262], ["Si", 0.3333, 0.6667, 0.2262], ["Si", 0.3333, 0.1667, 0.2262], ["Si", 0.5, 0.5, 0.2262], ["Si", 0.6667, 0.8333, 0.2262], ["Si", 0.5, 1.0, 0.2262], ["Si", 0.6667, 0.3333, 0.2262], ["Si", 0.8333, 0.6667, 0.2262], ["Si", 0.8333, 0.1667, 0.2262], ["C", 0.1667, 0.6667, 0.2404], ["C", 0.3333, 0.0, 0.2404], ["C", 0.1667, 0.1667, 0.2404], ["C", 0.3333, 0.5, 0.2404], ["C", 0.5, 0.8333, 0.2404], ["C", 0.5, 0.3333, 0.2404], ["C", 0.6667, 0.6667, 0.2404], ["C", 0.8333, 0.0, 0.2404], ["C", 0.6667, 0.1667, 0.2404], ["C", 0.8333, 0.5, 0.2404], ["C", 0.0, 0.8333, 0.2404], ["C", 0.0, 0.3333, 0.2404], ["H", 0.1667, 0.6667, 0.2644], ["H", 0.3333, 0.0, 0.2644], ["H", 0.1667, 0.1667, 0.2644], ["H", 0.3333, 0.5, 0.2644], ["H", 0.5, 0.8333, 0.2644], ["H", 0.5, 0.3333, 0.2644], ["H", 0.6667, 0.6667, 0.2644], ["H", 0.8333, 0.0, 0.2644], ["H", 0.6667, 0.1667, 0.2644], ["H", 0.8333, 0.5, 0.2644], ["H", 0.0, 0.8333, 0.2644], ["H", 0.0, 0.3333, 0.2644], ["O", 0.026, 0.2585, 0.8575], ["O", 0.4065, 0.0353, 0.9128], ["O", 0.8023, 0.3067, 0.8364], ["O", 0.5444, 0.4803, 0.7578], ["Sc", 0.0044, 0.8376, 0.9412], ["O", 0.6526, 0.3201, 0.9631], ["Ge", 0.8292, 0.2788, 0.7224], ["Sc", 0.1229, 0.4903, 0.6842], ["O", 0.4965, 0.5055, 0.6541], ["O", 0.0052, 0.9993, 0.6516], ["O", 0.2828, 0.4131, 0.7712], ["Ge", 0.6129, 0.4135, 0.7311], ["O", 0.7138, 0.5353, 0.7012], ["O", 0.8457, 0.1624, 0.6524], ["O", 0.4772, 0.8177, 0.9092], ["Sc", 0.1175, 0.2745, 0.7409], ["Ge", 0.3275, 0.8191, 0.8401], ["O", 0.9934, 0.2917, 0.7054], ["O", 0.2013, 0.8959, 0.7566], ["Sc", 0.7793, 0.2952, 0.7875], ["O", 0.7697, 0.4688, 0.7981], ["Ge", 0.8404, 0.1769, 0.8531], ["O", 0.9778, 0.8134, 0.7168], ["O", 0.7139, 0.0952, 0.8824], ["O", 0.5462, 0.377, 0.8414], ["O", 0.6086, 0.1003, 0.7917], ["Ge", 0.8988, 0.3436, 0.9392], ["O", 0.84, 0.4327, 0.9144], ["O", 0.7574, 0.8613, 0.7859], ["O", 0.7046, 0.3278, 0.745], ["Ge", 0.2755, 0.0089, 0.8853], ["O", 0.1819, 0.3676, 0.9625], ["O", 0.9136, 0.2778, 0.7575], ["O", 0.6616, 0.8221, 0.9621], ["Sc", 0.8647, 0.8712, 0.7457], ["O", 0.326, 0.9674, 0.7015], ["O", 0.5119, 0.848, 0.8476], ["O", 0.2918, 0.474, 0.7107], ["O", 0.1653, 0.344, 0.6536], ["Ge", 0.1534, 0.0265, 0.7811], ["O", 0.1872, 0.8326, 0.6522], ["O", 0.1702, 0.832, 0.9638], ["O", 0.3386, 0.1668, 0.9631], ["O", 0.1726, 0.6787, 0.8542], ["O", 0.4698, 0.2878, 0.7081], ["Ge", 0.6118, 0.9045, 0.8826], ["Ge", 0.6216, 0.9173, 0.7186], ["O", 0.5349, 0.5189, 0.9614], ["Ge", 0.8759, 0.8987, 0.8197], ["O", 0.1638, 0.1613, 0.8092], ["Ge", 0.822, 0.4982, 0.6727], ["Sc", 0.7017, 0.4991, 0.9317], ["O", 0.8249, 0.187, 0.962], ["O", 0.9022, 0.4532, 0.7026], ["O", 0.3698, 0.8346, 0.8016], ["Sc", 0.4964, 0.1494, 0.6815], ["Sc", 0.3164, 0.8193, 0.934], ["O", 0.84, 0.576, 0.8608], ["Ge", 0.1334, 0.1771, 0.8491], ["Ge", 0.1919, 0.46, 0.9282], ["O", 0.7287, 0.8425, 0.8935], ["Sc", 0.6514, 0.6756, 0.679], ["O", 0.3342, 0.9842, 0.8502], ["Ge", 0.3298, 0.8241, 0.6746], ["Ge", 0.7301, 0.4394, 0.8358], ["O", 0.3499, 0.141, 0.781], ["Sc", 0.4167, 0.9911, 0.7703], ["Sc", 0.4279, 0.3804, 0.8822], ["O", 0.6831, 0.8301, 0.652], ["O", 0.149, 0.8469, 0.9033], ["O", 0.4799, 0.9899, 0.652], ["O", 0.3572, 0.1831, 0.653], ["O", 0.1534, 0.1808, 0.7042], ["O", 0.3001, 0.3553, 0.845], ["O", 0.8211, 0.6465, 0.6526], ["O", 0.9951, 0.4906, 0.9646], ["O", 0.5297, 0.8809, 0.754], ["Sc", 0.3732, 0.3361, 0.8029], ["O", 0.6302, 0.7315, 0.7226], ["O", 0.7442, 0.7408, 0.8391], ["Sc", 0.61, 0.9182, 0.8012], ["O", 0.49, 0.0182, 0.9625], ["O", 0.523, 0.3104, 0.9147], ["O", 0.6772, 0.3383, 0.6538], ["O", 0.6618, 0.1192, 0.7092], ["Sc", 0.5297, 0.676, 0.9333], ["Sc", 0.3171, 0.3206, 0.6818], ["O", 0.0503, 0.0667, 0.7557], ["O", 0.1797, 0.6993, 0.703], ["O", 0.9979, 0.9852, 0.851], ["O", 0.2414, 0.1531, 0.8814], ["O", 0.6095, 0.5694, 0.8967], ["O", 0.0198, 0.325, 0.9153], ["O", 0.8419, 0.6622, 0.9637], ["O", 0.4754, 0.8167, 0.6944], ["O", 0.8812, 0.7094, 0.9068], ["O", 0.9829, 0.5078, 0.651], ["Ge", 0.1508, 0.8413, 0.7187], ["O", 0.1717, 0.6131, 0.9173], ["Sc", 0.4277, 0.5761, 0.7442], ["Sc", 0.0252, 0.625, 0.8883], ["Sc", 0.9599, 0.1078, 0.6805], ["O", 0.7989, 0.0381, 0.8259], ["O", 0.3027, 0.6589, 0.6531], ["O", 0.0032, 0.994, 0.9623], ["O", 0.9987, 0.8681, 0.7959], ["Ge", 0.4827, 0.1739, 0.9424], ["Ge", 0.7661, 0.705, 0.8771], ["O", 0.3551, 0.678, 0.9617], ["O", 0.8153, 0.9915, 0.7165], ["O", 0.3469, 0.4851, 0.9103]]}, "structure_after_r2scan": {"lattice_angstrom": [[9.228, 5.328, 0.0], [-9.228, 5.328, 0.0], [0.0, 0.0, 44.525]], "sites_fractional": [["Si", 0.9974, 0.5003, 0.6138], ["Si", 0.1686, 0.8323, 0.6158], ["Si", 0.9999, 0.9979, 0.6159], ["Si", 0.1642, 0.3334, 0.6163], ["Si", 0.3274, 0.663, 0.6158], ["Si", 0.3347, 0.1667, 0.6161], ["Si", 0.4989, 0.5004, 0.6167], ["Si", 0.6702, 0.8342, 0.616], ["Si", 0.4962, 0.9962, 0.615], ["Si", 0.6662, 0.3313, 0.6152], ["Si", 0.8324, 0.6645, 0.6146], ["Si", 0.8342, 0.1635, 0.6166], ["C", 0.1649, 0.6653, 0.6006], ["C", 0.3326, 0.0003, 0.6011], ["C", 0.1677, 0.1676, 0.6024], ["C", 0.3321, 0.4991, 0.6023], ["C", 0.4985, 0.8301, 0.6026], ["C", 0.5009, 0.3344, 0.6022], ["C", 0.6659, 0.6652, 0.6017], ["C", 0.8338, 0.999, 0.601], ["C", 0.6654, 0.1641, 0.6026], ["C", 0.8304, 0.4977, 0.6008], ["C", 0.0002, 0.8307, 0.6021], ["C", 0.9989, 0.3333, 0.6017], ["Si", 0.1664, 0.6664, 0.5587], ["Si", 0.3329, 0.0002, 0.5589], ["Si", 0.1669, 0.167, 0.5595], ["Si", 0.333, 0.4998, 0.5594], ["Si", 0.4997, 0.8325, 0.5594], ["Si", 0.5002, 0.3337, 0.5593], ["Si", 0.6664, 0.6663, 0.5591], ["Si", 0.8334, 0.9998, 0.5591], ["Si", 0.6663, 0.1659, 0.5593], ["Si", 0.8325, 0.4994, 0.5585], ["Si", 0.0001, 0.8328, 0.5592], ["Si", 0.0, 0.333, 0.5591], ["C", 0.1667, 0.5, 0.5449], ["C", 0.3333, 0.8333, 0.5449], ["C", 0.1667, 1.0, 0.5449], ["C", 0.3333, 0.3333, 0.5449], ["C", 0.5, 0.6667, 0.5449], ["C", 0.5, 0.1667, 0.5449], ["C", 0.6667, 0.5, 0.5449], ["C", 0.8333, 0.8333, 0.5449], ["C", 0.6667, 1.0, 0.5449], ["C", 0.8333, 0.3333, 0.5449], ["C", 0.0, 0.6667, 0.5449], ["C", 0.0, 0.1667, 0.5449], ["Si", 0.1667, 0.5, 0.5024], ["Si", 0.3333, 0.8333, 0.5024], ["Si", 0.1667, 1.0, 0.5024], ["Si", 0.3333, 0.3333, 0.5024], ["Si", 0.5, 0.6667, 0.5024], ["Si", 0.5, 0.1667, 0.5024], ["Si", 0.6667, 0.5, 0.5024], ["Si", 0.8333, 0.8333, 0.5024], ["Si", 0.6667, 1.0, 0.5024], ["Si", 0.8333, 0.3333, 0.5024], ["Si", 0.0, 0.6667, 0.5024], ["Si", 0.0, 0.1667, 0.5024], ["C", 0.1667, 0.6667, 0.4882], ["C", 0.3333, 0.0, 0.4882], ["C", 0.1667, 0.1667, 0.4882], ["C", 0.3333, 0.5, 0.4882], ["C", 0.5, 0.8333, 0.4882], ["C", 0.5, 0.3333, 0.4882], ["C", 0.6667, 0.6667, 0.4882], ["C", 0.8333, 0.0, 0.4882], ["C", 0.6667, 0.1667, 0.4882], ["C", 0.8333, 0.5, 0.4882], ["C", 0.0, 0.8333, 0.4882], ["C", 0.0, 0.3333, 0.4882], ["Si", 0.1667, 0.6667, 0.4458], ["Si", 0.3333, 0.0, 0.4458], ["Si", 0.1667, 0.1667, 0.4458], ["Si", 0.3333, 0.5, 0.4458], ["Si", 0.5, 0.8333, 0.4458], ["Si", 0.5, 0.3333, 0.4458], ["Si", 0.6667, 0.6667, 0.4458], ["Si", 0.8333, 0.0, 0.4458], ["Si", 0.6667, 0.1667, 0.4458], ["Si", 0.8333, 0.5, 0.4458], ["Si", 0.0, 0.8333, 0.4458], ["Si", 0.0, 0.3333, 0.4458], ["C", 1.0, 0.5, 0.4318], ["C", 0.1667, 0.8333, 0.4318], ["C", 0.0, 0.0, 0.4318], ["C", 0.1667, 0.3333, 0.4318], ["C", 0.3333, 0.6667, 0.4318], ["C", 0.3333, 0.1667, 0.4318], ["C", 0.5, 0.5, 0.4318], ["C", 0.6667, 0.8333, 0.4318], ["C", 0.5, 1.0, 0.4318], ["C", 0.6667, 0.3333, 0.4318], ["C", 0.8333, 0.6667, 0.4318], ["C", 0.8333, 0.1667, 0.4318], ["Si", 1.0, 0.5, 0.3893], ["Si", 0.1667, 0.8333, 0.3893], ["Si", 0.0, 0.0, 0.3893], ["Si", 0.1667, 0.3333, 0.3893], ["Si", 0.3333, 0.6667, 0.3893], ["Si", 0.3333, 0.1667, 0.3893], ["Si", 0.5, 0.5, 0.3893], ["Si", 0.6667, 0.8333, 0.3893], ["Si", 0.5, 1.0, 0.3893], ["Si", 0.6667, 0.3333, 0.3893], ["Si", 0.8333, 0.6667, 0.3893], ["Si", 0.8333, 0.1667, 0.3893], ["C", 0.1667, 0.6667, 0.3751], ["C", 0.3333, 0.0, 0.3751], ["C", 0.1667, 0.1667, 0.3751], ["C", 0.3333, 0.5, 0.3751], ["C", 0.5, 0.8333, 0.3751], ["C", 0.5, 0.3333, 0.3751], ["C", 0.6667, 0.6667, 0.3751], ["C", 0.8333, 0.0, 0.3751], ["C", 0.6667, 0.1667, 0.3751], ["C", 0.8333, 0.5, 0.3751], ["C", 0.0, 0.8333, 0.3751], ["C", 0.0, 0.3333, 0.3751], ["H", 0.1667, 0.6667, 0.3511], ["H", 0.3333, 0.0, 0.3511], ["H", 0.1667, 0.1667, 0.3511], ["H", 0.3333, 0.5, 0.3511], ["H", 0.5, 0.8333, 0.3511], ["H", 0.5, 0.3333, 0.3511], ["H", 0.6667, 0.6667, 0.3511], ["H", 0.8333, 0.0, 0.3511], ["H", 0.6667, 0.1667, 0.3511], ["H", 0.8333, 0.5, 0.3511], ["H", 0.0, 0.8333, 0.3511], ["H", 0.0, 0.3333, 0.3511], ["Si", 0.9989, 0.4975, 0.0011], ["Si", 0.1671, 0.833, 0.001], ["Si", 0.0001, 0.0016, 0.9987], ["Si", 0.1702, 0.3407, 0.9989], ["Si", 0.3379, 0.6682, 0.9993], ["Si", 0.3316, 0.1668, 0.0003], ["Si", 0.5068, 0.5032, 0.9986], ["Si", 0.6676, 0.8333, 0.9984], ["Si", 0.499, 0.003, 0.0001], ["Si", 0.6633, 0.3305, 0.0012], ["Si", 0.8336, 0.6658, 0.0007], ["Si", 0.8323, 0.1698, 0.9993], ["C", 0.1682, 0.6656, 0.0135], ["C", 0.3322, 0.0004, 0.0146], ["C", 0.1663, 0.17, 0.0127], ["C", 0.3388, 0.503, 0.0133], ["C", 0.5015, 0.8365, 0.0132], ["C", 0.4992, 0.3339, 0.014], ["C", 0.6691, 0.6687, 0.0142], ["C", 0.8332, 0.0022, 0.0124], ["C", 0.6659, 0.1666, 0.0144], ["C", 0.8316, 0.4979, 0.0142], ["C", 0.0006, 0.8341, 0.0141], ["C", 0.0008, 0.3328, 0.0143], ["Si", 0.1672, 0.6663, 0.0563], ["Si", 0.333, 0.9999, 0.0567], ["Si", 0.1663, 0.1673, 0.0559], ["Si", 0.3347, 0.5006, 0.056], ["Si", 0.5003, 0.8339, 0.056], ["Si", 0.4997, 0.3338, 0.0564], ["Si", 0.6668, 0.667, 0.0563], ["Si", 0.8331, 0.0003, 0.0557], ["Si", 0.6664, 0.1662, 0.0567], ["Si", 0.8325, 0.4992, 0.0567], ["Si", 0.9999, 0.8336, 0.0564], ["Si", 0.0001, 0.3326, 0.0564], ["C", 0.1667, 0.5, 0.0706], ["C", 0.3333, 0.8333, 0.0706], ["C", 0.1667, 1.0, 0.0706], ["C", 0.3333, 0.3333, 0.0706], ["C", 0.5, 0.6667, 0.0706], ["C", 0.5, 0.1667, 0.0706], ["C", 0.6667, 0.5, 0.0706], ["C", 0.8333, 0.8333, 0.0706], ["C", 0.6667, 1.0, 0.0706], ["C", 0.8333, 0.3333, 0.0706], ["C", 0.0, 0.6667, 0.0706], ["C", 0.0, 0.1667, 0.0706], ["Si", 0.1667, 0.5, 0.1131], ["Si", 0.3333, 0.8333, 0.1131], ["Si", 0.1667, 1.0, 0.1131], ["Si", 0.3333, 0.3333, 0.1131], ["Si", 0.5, 0.6667, 0.1131], ["Si", 0.5, 0.1667, 0.1131], ["Si", 0.6667, 0.5, 0.1131], ["Si", 0.8333, 0.8333, 0.1131], ["Si", 0.6667, 1.0, 0.1131], ["Si", 0.8333, 0.3333, 0.1131], ["Si", 0.0, 0.6667, 0.1131], ["Si", 0.0, 0.1667, 0.1131], ["C", 0.1667, 0.6667, 0.1273], ["C", 0.3333, 0.0, 0.1273], ["C", 0.1667, 0.1667, 0.1273], ["C", 0.3333, 0.5, 0.1273], ["C", 0.5, 0.8333, 0.1273], ["C", 0.5, 0.3333, 0.1273], ["C", 0.6667, 0.6667, 0.1273], ["C", 0.8333, 0.0, 0.1273], ["C", 0.6667, 0.1667, 0.1273], ["C", 0.8333, 0.5, 0.1273], ["C", 0.0, 0.8333, 0.1273], ["C", 0.0, 0.3333, 0.1273], ["Si", 0.1667, 0.6667, 0.1697], ["Si", 0.3333, 0.0, 0.1697], ["Si", 0.1667, 0.1667, 0.1697], ["Si", 0.3333, 0.5, 0.1697], ["Si", 0.5, 0.8333, 0.1697], ["Si", 0.5, 0.3333, 0.1697], ["Si", 0.6667, 0.6667, 0.1697], ["Si", 0.8333, 0.0, 0.1697], ["Si", 0.6667, 0.1667, 0.1697], ["Si", 0.8333, 0.5, 0.1697], ["Si", 0.0, 0.8333, 0.1697], ["Si", 0.0, 0.3333, 0.1697], ["C", 1.0, 0.5, 0.1837], ["C", 0.1667, 0.8333, 0.1837], ["C", 0.0, 0.0, 0.1837], ["C", 0.1667, 0.3333, 0.1837], ["C", 0.3333, 0.6667, 0.1837], ["C", 0.3333, 0.1667, 0.1837], ["C", 0.5, 0.5, 0.1837], ["C", 0.6667, 0.8333, 0.1837], ["C", 0.5, 1.0, 0.1837], ["C", 0.6667, 0.3333, 0.1837], ["C", 0.8333, 0.6667, 0.1837], ["C", 0.8333, 0.1667, 0.1837], ["Si", 1.0, 0.5, 0.2262], ["Si", 0.1667, 0.8333, 0.2262], ["Si", 0.0, 0.0, 0.2262], ["Si", 0.1667, 0.3333, 0.2262], ["Si", 0.3333, 0.6667, 0.2262], ["Si", 0.3333, 0.1667, 0.2262], ["Si", 0.5, 0.5, 0.2262], ["Si", 0.6667, 0.8333, 0.2262], ["Si", 0.5, 1.0, 0.2262], ["Si", 0.6667, 0.3333, 0.2262], ["Si", 0.8333, 0.6667, 0.2262], ["Si", 0.8333, 0.1667, 0.2262], ["C", 0.1667, 0.6667, 0.2404], ["C", 0.3333, 0.0, 0.2404], ["C", 0.1667, 0.1667, 0.2404], ["C", 0.3333, 0.5, 0.2404], ["C", 0.5, 0.8333, 0.2404], ["C", 0.5, 0.3333, 0.2404], ["C", 0.6667, 0.6667, 0.2404], ["C", 0.8333, 0.0, 0.2404], ["C", 0.6667, 0.1667, 0.2404], ["C", 0.8333, 0.5, 0.2404], ["C", 0.0, 0.8333, 0.2404], ["C", 0.0, 0.3333, 0.2404], ["H", 0.1667, 0.6667, 0.2644], ["H", 0.3333, 0.0, 0.2644], ["H", 0.1667, 0.1667, 0.2644], ["H", 0.3333, 0.5, 0.2644], ["H", 0.5, 0.8333, 0.2644], ["H", 0.5, 0.3333, 0.2644], ["H", 0.6667, 0.6667, 0.2644], ["H", 0.8333, 0.0, 0.2644], ["H", 0.6667, 0.1667, 0.2644], ["H", 0.8333, 0.5, 0.2644], ["H", 0.0, 0.8333, 0.2644], ["H", 0.0, 0.3333, 0.2644], ["O", 0.0196, 0.2464, 0.8581], ["O", 0.401, 0.0301, 0.9134], ["O", 0.8002, 0.2994, 0.8366], ["O", 0.5463, 0.48, 0.7571], ["Sc", 1.0, 0.8343, 0.9413], ["O", 0.6497, 0.3174, 0.9633], ["Ge", 0.8268, 0.2742, 0.7225], ["Sc", 0.1202, 0.4859, 0.6839], ["O", 0.4961, 0.504, 0.6541], ["O", 0.0032, 0.9966, 0.6517], ["O", 0.2835, 0.4071, 0.7715], ["Ge", 0.6122, 0.4098, 0.7309], ["O", 0.7129, 0.531, 0.701], ["O", 0.8432, 0.1611, 0.6525], ["O", 0.4715, 0.8113, 0.9093], ["Sc", 0.1172, 0.2707, 0.7408], ["Ge", 0.3231, 0.8106, 0.8398], ["O", 0.9918, 0.2882, 0.7054], ["O", 0.1978, 0.8912, 0.7564], ["Sc", 0.777, 0.29, 0.7876], ["O", 0.7582, 0.4578, 0.7987], ["Ge", 0.8347, 0.1676, 0.8533], ["O", 0.9739, 0.8088, 0.7171], ["O", 0.7065, 0.0874, 0.8822], ["O", 0.5396, 0.3642, 0.8426], ["O", 0.6049, 0.0957, 0.7918], ["Ge", 0.8941, 0.339, 0.9396], ["O", 0.8352, 0.4278, 0.9149], ["O", 0.7528, 0.8537, 0.7858], ["O", 0.7043, 0.3251, 0.7451], ["Ge", 0.2717, 0.0007, 0.8854], ["O", 0.1781, 0.3626, 0.9626], ["O", 0.9104, 0.2715, 0.7575], ["O", 0.6576, 0.8182, 0.9622], ["Sc", 0.8609, 0.8666, 0.7455], ["O", 0.3221, 0.9644, 0.7014], ["O", 0.5066, 0.8389, 0.8475], ["O", 0.2896, 0.4687, 0.7112], ["O", 0.1632, 0.3409, 0.6537], ["Ge", 0.1489, 0.019, 0.7811], ["O", 0.1854, 0.8302, 0.6521], ["O", 0.1663, 0.8288, 0.9637], ["O", 0.3359, 0.1639, 0.9634], ["O", 0.1677, 0.6698, 0.8539], ["O", 0.4672, 0.2835, 0.7083], ["Ge", 0.6054, 0.8965, 0.8826], ["Ge", 0.619, 0.9124, 0.7183], ["O", 0.5308, 0.5146, 0.9617], ["Ge", 0.87, 0.8884, 0.8196], ["O", 0.1599, 0.1525, 0.8096], ["Ge", 0.8214, 0.4948, 0.6724], ["Sc", 0.6974, 0.4952, 0.9322], ["O", 0.8215, 0.1828, 0.9622], ["O", 0.8999, 0.4482, 0.7025], ["O", 0.3667, 0.8298, 0.8013], ["Sc", 0.4935, 0.146, 0.6812], ["Sc", 0.3108, 0.8141, 0.9344], ["O", 0.8338, 0.5653, 0.8613], ["Ge", 0.1279, 0.1665, 0.8494], ["Ge", 0.1858, 0.4524, 0.9283], ["O", 0.7247, 0.837, 0.8927], ["Sc", 0.654, 0.6727, 0.6785], ["O", 0.3316, 0.9754, 0.8506], ["Ge", 0.3266, 0.8211, 0.6744], ["Ge", 0.7234, 0.4285, 0.8365], ["O", 0.3456, 0.1328, 0.7817], ["Sc", 0.4146, 0.9861, 0.7698], ["Sc", 0.4225, 0.3739, 0.8831], ["O", 0.6821, 0.8283, 0.6524], ["O", 0.1461, 0.8381, 0.9032], ["O", 0.4781, 0.9869, 0.6522], ["O", 0.3552, 0.1804, 0.6531], ["O", 0.1513, 0.1772, 0.7041], ["O", 0.294, 0.3453, 0.8454], ["O", 0.8202, 0.6438, 0.6525], ["O", 0.9921, 0.4866, 0.9646], ["O", 0.5295, 0.8775, 0.7541], ["Sc", 0.3683, 0.3261, 0.8038], ["O", 0.6276, 0.7285, 0.7221], ["O", 0.7399, 0.73, 0.8389], ["Sc", 0.6052, 0.912, 0.8009], ["O", 0.488, 0.015, 0.9627], ["O", 0.5184, 0.3054, 0.9152], ["O", 0.6756, 0.3349, 0.6539], ["O", 0.6586, 0.1147, 0.7095], ["Sc", 0.5223, 0.6705, 0.9345], ["Sc", 0.3151, 0.3175, 0.6816], ["O", 0.0474, 0.0622, 0.7558], ["O", 0.176, 0.6953, 0.7029], ["O", 0.9926, 0.9746, 0.8508], ["O", 0.2345, 0.1427, 0.8816], ["O", 0.6047, 0.5631, 0.8968], ["O", 0.0133, 0.3193, 0.9154], ["O", 0.8395, 0.6593, 0.9637], ["O", 0.4693, 0.8136, 0.695], ["O", 0.8781, 0.7055, 0.9065], ["O", 0.9821, 0.5054, 0.6511], ["Ge", 0.1475, 0.8375, 0.7185], ["O", 0.1674, 0.6066, 0.9175], ["Sc", 0.4266, 0.5715, 0.7444], ["Sc", 0.0217, 0.6183, 0.8883], ["Sc", 0.957, 0.1053, 0.6801], ["O", 0.7928, 0.0292, 0.826], ["O", 0.3017, 0.657, 0.6531], ["O", 0.0005, 0.9904, 0.9624], ["O", 0.9944, 0.8607, 0.7957], ["Ge", 0.4794, 0.1694, 0.943], ["Ge", 0.761, 0.698, 0.8772], ["O", 0.3508, 0.6742, 0.9619], ["O", 0.8132, 0.9883, 0.7165], ["O", 0.341, 0.478, 0.9105]]}, "definitions": "The barrier for holes is the channel's valence edge less the insulator's, and that for electrons is the insulator's conduction edge less the channel's. By our own rule, the glass's valence edge passes over one filled level for every 20 anions, which in oxides usually puts it 0.2 to 0.7 eV under the highest, and with nitrogen can put it further. Its conduction edge passes over up to as many empty levels that are spread over fewer than ten atoms.", "run_times": ["r²SCAN and HSE06 on the channel's crystal (8 atoms): 8 s on 16 vCPUs (Intel Xeon).", "melt, quench and vibrations of the glass with PET-MAD, 6 runs (110 atoms): 2,510 to 2,590 s each on 4 vCPUs (AMD EPYC).", "r²SCAN relaxation of the glass in the DFT code, 6 runs (110 atoms): 174 to 908 s each on 16 vCPUs (AMD EPYC, Intel Xeon).", "levels of the glass in the DFT code, once with HSE06 and twice with dielectric-dependent PBE0, 6 runs (110 atoms): 329 to 1,428 s each on 16 vCPUs (AMD EPYC).", "melt and quench of the insulator on the channel with PET-MAD, 10 runs (279 atoms): 670 to 2,472 s each on 16 vCPUs (AMD EPYC, Intel Xeon).", "r²SCAN relaxation of the stack in the DFT code, 10 runs (375 atoms): 186 to 394 s each on 16 vCPUs (AMD EPYC, Intel Xeon)."]}